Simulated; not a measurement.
{"material": "Co(0001) on In₂O₃(110) (bixbyite structure)", "family": "metal films on oxides and halides", "design": {"metal": "Co(0001)", "substrate": "In2O3(110)"}, "interface": "Co(0001) on In₂O₃(110) (bixbyite structure)", "metal_structure": "hcp", "model": "A clean film on a clean face, at 0 K. It is strained to a common cell with at least six of its atoms to a layer, and never to a smaller one or a multiple of that, even where the two lattices match, so it usually meets the face at many different sites. The work of adhesion is the work to part them, or twice the metal's surface energy if that is less. The contact angle follows from it by the Young–Dupré equation.", "method": "r²SCAN+rVV10 with PAW at 450 eV, in the DFT code. The learned potential PET-MAD searched for the face's reconstruction and the film's placing, and DFT relaxed the lowest that it found, with the ceramic's lower half held and the film's outer layers rigid. There is no dipole correction. Each material's crystal and surface energy, and an insulator's band edges, were calculated once beforehand, and aren't among this design's timed runs.", "check_against_measurements": {"summary": "The work of adhesion was compared with published wetting, mostly read at second hand (Harding 1970, Ogino 1973, Li 1992, Gladkikh 2015, and others). Nearly all is of liquid drops, whose works were divided by 0.78, the median ratio of the liquids' measured tensions to the calculated surface energies. On 46 pairs, changes were 0.73 J/m² off, against 0.84 for predicting none, but changes of substrate alone were no better than predicting none, and Fe, Co and Ni on silica came out about 1 J/m² too low. So the least change is supported only for a change of metal. A single contact angle, fitted to all pairs, does better, at 0.60. Pairs that reacted in the laboratory were left out, though some are allowed here, such as Ti on MgO. The angle was not scored, and the height and the barrier are unchecked. Three pairs that were found later, on Y₂O₃ and BaTiO₃, were missed by 0.4 to 0.6 J/m², and leave those figures nearly as they are. Only 16 of the listed crystals were compared, so the rest are unchecked, as are films of Sb, Bi and compounds.", "properties": {"work of adhesion": {"bar": "missed, with an error in a change of 0.73 J/m² where at most 0.45 was allowed, and 73% of signs right where 80% were needed", "least_change_taken_as_resolved": "0.8 J/m²"}}, "failed": {"a work of adhesion's change between two substrates": "an error in a change of 0.68 J/m², against a bar of 0.45 and 0.60 for predicting no change"}}, "warnings": ["A barrier below about 1 eV may be no barrier at all, since r²SCAN's Fermi level stops near its own conduction edge, which lies up to 0.8 eV below HSE06's.", "The pair was screened for reactions by a potential with no spin, which can miss this metal's."], "caution": "Some of these results are doubtful; see the notes after them.", "work_of_adhesion_J_per_m2": 2.0, "work_to_part_J_per_m2": 2.0, "work_to_part_before_sides_relax_J_per_m2": 3.18, "work_to_part_by_PET_MAD_J_per_m2": 1.89, "given_back_as_sides_relax_J_per_m2": {"film": 0.35, "ceramic": 0.83}, "contact_angle_degrees": 102, "metal_surface_energy_J_per_m2": 2.55, "ceramic_surface_energy_mean_of_both_faces_J_per_m2": 1.53, "first_layer_above_highest_ceramic_atom_angstrom": 1.53, "first_layer_to_nearest_ceramic_atom": {"Co–O": {"least_angstrom": 1.99, "mean_angstrom": 2.45, "film_atoms": 14, "film_atoms_near_the_least": 8, "near_means_within_angstrom": 0.35}, "Co–In": {"least_angstrom": 2.46, "mean_angstrom": 2.84, "film_atoms": 14, "film_atoms_near_the_least": 5, "near_means_within_angstrom": 0.35}}, "in_the_top_angstrom_of_a_cell_of_the_bare_face": "6 O and 4 In", "area_angstrom2": 72.5, "film_principal_strains": [0.0485, -0.0606], "angle_as_laid_between_film_shortest_in_plane_bond_and_face_shortest_repeat_degrees": 14.4, "k_mesh": [3, 3, 1], "electron_barrier_with_HSE06_edges_eV": -0.26, "ceramic_HSE06_gap_on_its_mesh_eV": 2.65, "barrier_range_over_the_middle_atoms_eV": 0.5, "barrier_definition": "The bulk's HSE06 conduction edge, lined up on the electrostatic potential at the slab's middle atoms, less the slab's r²SCAN+rVV10 Fermi level. The range is the span of those atoms' line-ups. That span is between single sites of a thin, relaxed slab, and isn't the mean's error. In 173 test designs the innermost atoms alone moved the mean by at most about 0.25 eV.", "bulk_HSE06_and_r2SCAN_edges_seconds_on_16_CPUs": 905, "structure_relaxed_by_PET_MAD": {"cell_angstrom": [[-2.924, 8.27, 0.0], [-8.772, 0.0, 0.0], [0.0, 0.0, 31.878]], "elements": ["O", "O", "In", "O", "In", "In", "O", "In", "O", "O", "In", "O", "O", "O", "In", "In", "O", "O", "O", "In", "O", "O", "In", "O", "In", "In", "O", "In", "O", "O", "In", "O", "O", "O", "In", "In", "O", "O", "O", "In", "O", "O", "In", "O", "In", "In", "O", "In", "O", "O", "In", "O", "O", "O", "In", "In", "O", "O", "O", "In", "O", "O", "In", "O", "In", "In", "O", "In", "O", "O", "In", "O", "O", "O", "In", "In", "O", "O", "O", "In", "Co", "Co", "Co", "Co", "Co", "Co", "Co", "Co", "Co", "Co", "Co", "Co", "Co", "Co", "Co", "Co", "Co", "Co", "Co", "Co", "Co", "Co", "Co", "Co", "Co", "Co", "Co", "Co", "Co", "Co", "Co", "Co", "Co", "Co", "Co", "Co", "Co", "Co", "Co", "Co", "Co", "Co", "Co", "Co", "Co", "Co", "Co", "Co", "Co", "Co", "Co", "Co", "Co", "Co", "Co", "Co"], "positions_angstrom": [[-2.297, 0.1, 5.5], [-5.029, 2.054, 5.558], [-7.102, 1.827, 5.794], [-2.67, 5.756, 5.714], [-7.319, 8.248, 5.914], [-10.227, 4.133, 5.922], [-9.108, 2.392, 5.707], [-4.64, 6.4, 6.093], [-6.766, 6.178, 6.046], [-9.488, 8.102, 6.023], [-1.639, 1.166, 7.237], [-9.19, 5.175, 7.426], [-6.83, 2.932, 7.524], [-2.48, 3.176, 7.482], [-4.596, 2.817, 7.577], [-10.438, 6.943, 7.495], [-4.889, 4.915, 7.729], [-3.763, 0.78, 7.808], [-3.724, 7.526, 7.733], [-7.096, 5.075, 7.827], [-9.633, 8.266, 9.02], [-0.692, 1.842, 9.082], [-10.03, 3.982, 9.168], [-6.516, 6.555, 9.336], [-7.315, 2.078, 9.428], [-4.37, 6.202, 9.388], [-2.23, 5.849, 9.417], [-4.593, 0.147, 9.639], [-5.168, 2.296, 9.661], [-7.938, 4.162, 9.713], [-10.425, 7.364, 10.9], [-4.986, 4.893, 11.02], [-2.061, 3.374, 11.035], [-3.862, 7.481, 11.066], [-1.264, 1.314, 11.177], [-7.112, 5.449, 11.177], [-3.351, 0.905, 11.279], [-7.818, 1.244, 11.336], [-8.344, 7.261, 11.34], [-4.188, 2.961, 11.419], [-8.088, 4.256, 12.683], [-10.734, 6.232, 12.722], [-4.185, 6.068, 12.698], [-5.414, 1.917, 12.952], [-1.46, 4.134, 12.968], [-4.376, 0.003, 12.948], [-6.266, 6.364, 13.069], [-7.507, 2.196, 13.207], [-0.944, 2.035, 13.254], [-3.602, 4.037, 13.36], [-7.528, 5.32, 14.512], [-3.349, 1.018, 14.643], [-3.863, 7.018, 14.62], [-8.34, 7.353, 14.666], [-10.422, 6.956, 14.735], [-4.598, 2.84, 14.774], [-7.815, 0.799, 14.934], [-9.659, 4.866, 14.999], [-6.704, 3.421, 14.94], [-1.257, 0.889, 14.995], [-3.93, 4.137, 16.435], [-6.544, 6.021, 16.35], [-7.149, 8.151, 16.305], [-9.482, 2.381, 16.531], [-4.418, 6.192, 16.508], [-7.328, 2.208, 16.571], [-5.21, 1.714, 16.582], [-1.784, 4.174, 16.829], [-11.022, 6.319, 16.837], [-2.073, -0.06, 16.909], [-4.664, 2.948, 18.22], [-7.744, 1.043, 18.277], [-8.189, 7.516, 18.122], [-6.723, 3.634, 18.18], [-7.227, 5.627, 18.33], [-1.222, 1.191, 18.367], [-9.367, 4.711, 19.185], [-4.734, 5.831, 19.207], [-2.537, 2.9, 18.441], [-10.307, 7.241, 18.518], [-14.528, 8.622, 20.551], [-16.504, 10.326, 20.57], [-12.235, 9.194, 20.736], [-14.26, 10.984, 20.392], [-16.05, 12.749, 20.462], [-17.766, 14.492, 20.49], [-7.997, 7.977, 20.119], [-10.037, 9.681, 20.112], [-11.939, 11.585, 20.457], [-13.654, 13.331, 20.495], [-12.528, 6.853, 20.38], [-9.559, 11.958, 20.347], [-11.377, 13.886, 20.602], [-10.257, 7.494, 20.89], [-13.284, 8.019, 22.443], [-15.162, 9.852, 22.434], [-11.018, 8.709, 22.598], [-12.898, 10.489, 22.438], [-14.722, 12.212, 22.395], [-16.567, 13.961, 22.51], [-15.613, 7.519, 22.324], [-8.752, 9.131, 22.26], [-10.529, 10.962, 22.288], [-12.407, 12.778, 22.505], [-14.317, 14.556, 22.466], [-17.045, 11.629, 22.403], [-10.057, 13.349, 22.401], [-8.981, 6.789, 22.555], [-14.62, 8.496, 24.375], [-16.5, 10.268, 24.375], [-12.323, 9.086, 24.375], [-14.203, 10.858, 24.375], [-16.082, 12.63, 24.375], [-17.962, 14.403, 24.375], [-8.146, 7.905, 24.375], [-10.026, 9.677, 24.375], [-11.905, 11.449, 24.375], [-13.785, 13.221, 24.375], [-12.741, 6.723, 24.375], [-9.608, 12.04, 24.375], [-11.488, 13.812, 24.375], [-10.443, 7.314, 24.375], [-13.228, 8.102, 26.378], [-15.108, 9.874, 26.378], [-10.931, 8.692, 26.378], [-12.81, 10.464, 26.378], [-14.69, 12.237, 26.378], [-16.57, 14.009, 26.378], [-15.525, 7.511, 26.378], [-8.633, 9.283, 26.378], [-10.513, 11.055, 26.378], [-12.393, 12.827, 26.378], [-14.272, 14.599, 26.378], [-16.987, 11.646, 26.378], [-10.095, 13.418, 26.378], [-9.051, 6.92, 26.378]]}, "structure_relaxed_by_DFT": {"cell_angstrom": [[-2.924, 8.27, 0.0], [-8.772, 0.0, 0.0], [0.0, 0.0, 31.878]], "elements": ["O", "O", "In", "O", "In", "In", "O", "In", "O", "O", "In", "O", "O", "O", "In", "In", "O", "O", "O", "In", "O", "O", "In", "O", "In", "In", "O", "In", "O", "O", "In", "O", "O", "O", "In", "In", "O", "O", "O", "In", "O", "O", "In", "O", "In", "In", "O", "In", "O", "O", "In", "O", "O", "O", "In", "In", "O", "O", "O", "In", "O", "O", "In", "O", "In", "In", "O", "In", "O", "O", "In", "O", "O", "O", "In", "In", "O", "O", "O", "In", "Co", "Co", "Co", "Co", "Co", "Co", "Co", "Co", "Co", "Co", "Co", "Co", "Co", "Co", "Co", "Co", "Co", "Co", "Co", "Co", "Co", "Co", "Co", "Co", "Co", "Co", "Co", "Co", "Co", "Co", "Co", "Co", "Co", "Co", "Co", "Co", "Co", "Co", "Co", "Co", "Co", "Co", "Co", "Co", "Co", "Co", "Co", "Co", "Co", "Co", "Co", "Co", "Co", "Co", "Co", "Co"], "positions_angstrom": [[-2.297, 0.1, 5.5], [-5.029, 2.054, 5.558], [-7.102, 1.827, 5.794], [-2.67, 5.756, 5.714], [-7.319, 8.248, 5.914], [-10.227, 4.133, 5.922], [-9.108, 2.392, 5.707], [-4.64, 6.4, 6.093], [-6.766, 6.178, 6.046], [-9.488, 8.102, 6.023], [-1.639, 1.166, 7.237], [-9.19, 5.175, 7.426], [-6.83, 2.932, 7.524], [-2.48, 3.176, 7.482], [-4.596, 2.817, 7.577], [-10.438, 6.943, 7.495], [-4.889, 4.915, 7.729], [-3.763, 0.78, 7.808], [-3.724, 7.526, 7.733], [-7.096, 5.075, 7.827], [-9.633, 8.266, 9.02], [-0.692, 1.842, 9.082], [-10.03, 3.982, 9.168], [-6.516, 6.555, 9.336], [-7.315, 2.078, 9.428], [-4.37, 6.202, 9.388], [-2.23, 5.849, 9.417], [-4.593, 0.147, 9.639], [-5.168, 2.296, 9.661], [-7.938, 4.162, 9.713], [-10.425, 7.364, 10.9], [-4.986, 4.893, 11.02], [-2.061, 3.374, 11.035], [-3.862, 7.481, 11.066], [-1.264, 1.314, 11.177], [-7.112, 5.449, 11.177], [-3.351, 0.905, 11.279], [-7.818, 1.244, 11.336], [-8.344, 7.261, 11.34], [-4.188, 2.961, 11.419], [-8.087, 4.256, 12.658], [-10.736, 6.228, 12.7], [-4.186, 6.068, 12.72], [-5.405, 1.924, 12.927], [-1.456, 4.128, 12.986], [-4.382, 0.007, 12.961], [-6.272, 6.361, 13.042], [-7.496, 2.207, 13.192], [-0.946, 2.029, 13.227], [-3.6, 4.032, 13.337], [-7.517, 5.319, 14.511], [-3.345, 1.007, 14.608], [-3.882, 6.998, 14.627], [-8.338, 7.346, 14.66], [-10.432, 6.941, 14.732], [-4.558, 2.844, 14.78], [-7.804, 0.786, 14.842], [-9.635, 4.864, 14.976], [-6.672, 3.422, 14.89], [-1.256, 0.871, 14.972], [-3.882, 4.142, 16.417], [-6.542, 5.973, 16.35], [-7.132, 8.131, 16.302], [-9.47, 2.377, 16.46], [-4.407, 6.193, 16.61], [-7.31, 2.171, 16.479], [-5.174, 1.713, 16.557], [-1.698, 4.211, 16.873], [-11.019, 6.363, 16.777], [-2.086, -0.038, 16.87], [-4.603, 2.983, 18.184], [-7.766, 0.932, 18.098], [-8.078, 7.525, 18.136], [-6.738, 3.452, 18.197], [-7.218, 5.509, 18.316], [-1.197, 1.193, 18.306], [-9.324, 4.887, 18.722], [-4.78, 5.904, 18.945], [-2.485, 2.917, 18.425], [-10.169, 7.171, 18.456], [-14.463, 8.793, 20.628], [-16.501, 10.516, 20.673], [-12.104, 9.371, 20.734], [-14.186, 11.122, 20.466], [-15.972, 12.954, 20.474], [-17.722, 14.662, 20.522], [-7.941, 8.219, 20.123], [-10.003, 10.045, 19.766], [-11.902, 11.788, 20.375], [-13.617, 13.539, 20.477], [-12.527, 7.073, 20.225], [-9.511, 12.192, 20.617], [-11.324, 14.176, 20.702], [-10.32, 7.713, 20.846], [-13.51, 7.861, 22.515], [-15.418, 9.674, 22.602], [-11.243, 8.535, 22.746], [-13.129, 10.313, 22.569], [-14.998, 12.073, 22.521], [-16.884, 13.802, 22.576], [-15.878, 7.355, 22.456], [-8.965, 9.125, 22.258], [-10.763, 10.833, 22.266], [-12.693, 12.624, 22.513], [-14.611, 14.441, 22.44], [-17.286, 11.465, 22.655], [-10.392, 13.206, 22.587], [-9.364, 6.717, 22.672], [-14.514, 8.768, 24.603], [-16.394, 10.541, 24.603], [-12.217, 9.359, 24.603], [-14.097, 11.131, 24.603], [-15.976, 12.903, 24.603], [-17.856, 14.676, 24.603], [-8.04, 8.178, 24.603], [-9.92, 9.95, 24.603], [-11.799, 11.722, 24.603], [-13.679, 13.494, 24.603], [-12.635, 6.996, 24.603], [-9.502, 12.313, 24.603], [-11.382, 14.085, 24.603], [-10.337, 7.587, 24.603], [-13.122, 8.375, 26.607], [-15.002, 10.147, 26.607], [-10.825, 8.965, 26.607], [-12.704, 10.738, 26.607], [-14.584, 12.51, 26.607], [-16.464, 14.282, 26.607], [-15.419, 7.784, 26.607], [-8.527, 9.556, 26.607], [-10.407, 11.328, 26.607], [-12.287, 13.1, 26.607], [-14.166, 14.872, 26.607], [-16.881, 11.919, 26.607], [-9.989, 13.691, 26.607], [-8.945, 7.193, 26.607]]}, "notes_on_the_results": {"known_limit": "The size of a negative barrier is unsure. Such a value says only that this method finds no barrier, with r²SCAN+rVV10's Fermi level above even HSE06's bulk conduction edge. Electrons can then enter the ceramic and bend its bands over 1 to 3 nm, so the value depends on the depth at which it's read, which here is the middle of a thin slab. On TiO₂ and titanates, and less so on NaTaO₃ and WO₃, a negative value may come more from the line-up than from bending, as it depends on which atoms place the edge. Which atoms place the edge correctly wasn't established.", "warnings": ["The ceramic's top, from which the height is taken, is at its highest O, and 0.43 Å above the bare face's. Of the atoms in its outer 1 Å, 2 of 6 O have risen by 0.33 to 0.46 Å, 3 of 4 In have risen by 0.12 to 0.18 Å and 1 of 6 O has sunk by 0.24 Å. The rest have kept their heights within 0.1 Å."]}, "run_times": ["search of a film's placings with PET-MAD (136 atoms): 107 s on 16 vCPUs (Intel Xeon).", "r²SCAN+rVV10 relaxation of a slab (136 atoms): 1,655 s on 60 vCPUs (AMD EPYC).", "r²SCAN+rVV10 relaxation of a slab, 4 runs (56 to 80 atoms): 83 to 3,419 s each on 16 vCPUs (AMD EPYC, Intel Xeon).", "r²SCAN+rVV10 levels of a slab (136 atoms): 119 s on 60 vCPUs (AMD EPYC)."]}